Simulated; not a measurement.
{"formula": "IrVTe4", "space_group": "Cm", "property": "magnetic moments under pressure", "method": {"name": "r²SCAN+rVV10, from cells of slightly less and more volume with the shape and atoms relaxed, at 0 K", "program": "dft", "known_error": "In our tests of r²SCAN on three strongly magnetic metals, the net moment's fall with pressure was within 12% of the measured one in two of them, but three times too small in YFe₂, and in 29 crystals whose d ln m/d ln V was 1 or more, another meta-GGA found no magnetic order in half, and typically differed by a factor of two in the rest."}, "notes": ["Its molecules, chains or layers are only weakly bound to one another, so the modulus, and any slope per GPa, is rough.", "The values leave out spin–orbit coupling.", "The remaining notes are on the crystal's structure and ground state.", "r²SCAN+rVV10 can give a metal moments that are too large, or that the real one lacks, and can choose the wrong order."], "values": {"log_moment_slope_with_log_volume": 0.76, "hydrostatic_bulk_modulus_GPa": 37.2}, "structure": {"cell": {"a": 13.589, "b": 3.854, "c": 6.26, "beta": 112.44}, "sites": [["Ir", "2a", 0, 0, 0], ["V", "2a", 0.4869, 0, 0.5936], ["Te", "2a", 0.0985, 0, 0.4654], ["Te", "2a", 0.3926, 0, 0.111], ["Te", "2a", 0.6373, 0, 0.9942], ["Te", "2a", 0.8488, 0, 0.5805]], "relaxed_in": "r²SCAN+rVV10", "starting_structure": "a calculated one from the Alexandria database"}, "ground_state": {"method": "r²SCAN+rVV10", "program": "dft", "energy_above_hull_meV_per_atom": 64, "magnetic_order": "antiferromagnetic"}, "notes_on_the_results": {"notes": ["With 2% less and more volume (steps of 0.02 in ln V), and the shape and atoms relaxed, in the same magnetic order, the pressure changes by +0.81 and −0.68 GPa, which is a bulk modulus of 37.2 GPa. Each 1% of volume changes a by 0.57%, b by 0.12% and c by 0.15%, and the angles too.", "The integral of the spin density's size, which is 0.38 μB per atom, changes by −1.58% when squeezed and by +1.47% when stretched, so d ln m/d ln V is 0.76.", "The remaining notes are on the crystal's structure and ground state.", "Another structure of this formula, one built by analogy with a form of TaIrTe₄, in space group Pmn2_1, lies 16 meV per atom below the crystal."]}, "run_times": {"this_property": ["r²SCAN+rVV10 relaxation in a fixed cell, 9 runs (12 atoms, 288 k-points, spin-polarised): from 45 s (3 steps) to 90 s (5 steps) on 16 vCPUs (AMD EPYC), summing to 9.6 min."]}}